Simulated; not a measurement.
{"formula": "La4Ni3O10", "space_group": "Cmce", "property": "sound speeds, the Debye temperature, and rough estimates of the thermal conductivity", "method": {"name": "Christoffel's equation for sound, starting from the crystal as relaxed in PBE+D3", "program": "dft", "in_general": "The elastic constants, from strained cells in the ground state's own method, give the speeds and the Debye temperature. Cahill's model gives the conductivity of a glass, and Slack's formula a rough one for the crystal, with no scattering calculated and the anharmonicity guessed from Poisson's ratio. In our test on 51 measured crystals, with r²SCAN's elastic constants, Slack's was typically off by a factor of 2.6, either way. The ground state's own program gives the stresses. Our own scripts fit the elastic constants to them, and apply the published formulas.", "caveats": ["The ground state's runs didn't search the filling of the open d or f shell, so a state of lower energy, perhaps with a gap, may have been missed."]}, "values": {"longitudinal_sound_speed_of_a_polycrystal_in_km/s": null, "shear_sound_speed_of_a_polycrystal_in_km/s": null, "Debye_mean_of_the_sound_speeds_in_km/s": null, "highest_sound_speed_in_any_direction_in_km/s": null, "lowest_sound_speed_in_any_direction_in_km/s": null, "acoustic_impedance_of_a_polycrystal_in_MRayl": null, "Debye_temperature_from_the_elastic_constants_in_K": null, "least_lattice_thermal_conductivity_at_300_K_by_Cahill's_model_in_W/(m_K)": null, "lattice_thermal_conductivity_at_300_K_by_Slack's_formula_in_W/(m_K)": null}, "structure": {"cell": {"a": 5.377, "b": 27.843, "c": 5.488}, "sites": [["La", "8f", 0, 0.0675, 0.4979], ["La", "8f", 0, 0.1988, 0.4878], ["Ni", "4a", 0, 0, 0], ["Ni", "8f", 0, 0.1387, 0.9969], ["O", "8e", 0.25, 0.0094, 0.25], ["O", "8e", 0.25, 0.1323, 0.25], ["O", "8e", 0.25, 0.353, 0.25], ["O", "8f", 0, 0.0692, 0.9395], ["O", "8f", 0, 0.2165, 0.0415]], "relaxed_in": "PBE+D3", "starting_structure": "a measured one from the Crystallography Open Database"}, "notes_on_the_results": {"notes": ["Sound, from the elastic constants by the DFT code's PBE+D3: not settled. A strained cell lies 1.4 meV per atom lower than it would if its stress were linear in the strain, so the stresses give no reliable elastic constants. That can happen where a strain lets an open shell's orbitals or spins settle into another state, or where the crystal is near an instability."]}, "run_times": {"this_calculation": ["PBE+D3 relaxation in a fixed cell for the elastic constants, 9 runs (68 atoms, 256 k-points, spin-polarised): from 25 min (4 steps) to 2.9 h (13 steps) on 32 vCPUs, summing to 15 h.", "PBE+D3 single point for the elastic constants (68 atoms, 256 k-points, spin-polarised): 14 min on 32 vCPUs (Intel Xeon).", "Together these used 479 vCPU-hours."]}}